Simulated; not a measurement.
{"formula": "Y3NiGa10", "space_group": "Pmmm", "property": "electric field gradients and quadrupole couplings", "method": {"name": "r²SCAN", "program": "our DFT code", "known_error": "In our tests on 74 crystals, 83 quadrupole couplings of various elements lay typically 10% from the measured ones, and within 25% four times in five, though small ones can be far off."}, "notes": ["The gradients are for atoms at rest. Vzz is the tensor's principal value of largest size. A coupling is the size of eQVzz/h, for the isotope's tabulated quadrupole moment Q (Stone, IAEA, INDC(NDS)-0833, 2021). A site's number counts its element's sites in the structure's order.", "The gradient at Ni is less sure than the known error says. In our repeats of gradients over 0.3 × 10²¹ V/m² that passed our other checks, our DFT code's and VASP's sizes differed by over a quarter at 17 of 48 sites of Ni and 12 of 44 of Ir, against 4% of all others."], "caution": "Some of these results are doubtful; see the notes after them.", "structure": {"cell": {"a": 4.138, "b": 4.181, "c": 15.108}, "sites": [["Y", "1a", 0, 0, 0], ["Y", "2r", 0, 0.5, 0.2478], ["Ni", "1g", 0, 0.5, 0.5], ["Ga", "2q", 0, 0, 0.4144], ["Ga", "2s", 0.5, 0, 0.1563], ["Ga", "2s", 0.5, 0, 0.3136], ["Ga", "2t", 0.5, 0.5, 0.0796], ["Ga", "2t", 0.5, 0.5, 0.4135]], "relaxed_in": "r²SCAN", "starting_structure": "a calculated one, made by putting other elements into a structure from the Materials Project or the Crystallography Open Database and relaxing it with the learned potential PET-OMat"}, "values": {"sites": {"Y1": {"Vzz_1e21_V_per_m2": -1.29, "asymmetry": 0.92}, "Y2": {"Vzz_1e21_V_per_m2": 1.91, "asymmetry": 0.53}, "Ni": {"Vzz_1e21_V_per_m2": -0.81, "asymmetry": 0.11, "isotope": "61Ni", "quadrupole_coupling_size_MHz": 3.17, "highest_NQR_line_MHz": 1.59}, "Ga1": {"Vzz_1e21_V_per_m2": 7.08, "asymmetry": 0.06, "Vzz_axis": "along a", "isotope": "69Ga", "quadrupole_coupling_size_MHz": 29.3, "highest_NQR_line_MHz": 14.6}, "Ga2": {"Vzz_1e21_V_per_m2": 1.51, "asymmetry": 0.07, "Vzz_axis": "along a", "isotope": "69Ga", "quadrupole_coupling_size_MHz": 6.25, "highest_NQR_line_MHz": 3.13}, "Ga3": {"Vzz_1e21_V_per_m2": -2.11, "asymmetry": 0.34, "Vzz_axis": "along c (towards a neighbouring Ga)", "isotope": "69Ga", "quadrupole_coupling_size_MHz": 8.74, "highest_NQR_line_MHz": 4.45}, "Ga4": {"Vzz_1e21_V_per_m2": 0.97, "asymmetry": 0.83, "Vzz_axis": "along a", "isotope": "69Ga", "quadrupole_coupling_size_MHz": 4.0, "highest_NQR_line_MHz": 2.22}, "Ga5": {"Vzz_1e21_V_per_m2": 7.1, "asymmetry": 0.19, "Vzz_axis": "along b", "isotope": "69Ga", "quadrupole_coupling_size_MHz": 29.3, "highest_NQR_line_MHz": 14.8}}}, "ground_state": {"method": "r²SCAN", "program": "our DFT code", "energy_above_hull_meV_per_atom": 0, "magnetic_order": "none"}, "notes_on_the_results": {"notes": ["At Ga2, a coarser mesh of k-points changes the gradient by 5%.", "By Löwdin's projections, Ga1's p orbital along the axis of Vzz holds 0.60 electrons, and the two across it 0.79 each on average; Ga3's p orbital along the axis of Vzz holds 0.79 electrons, and the two across it 0.80 each on average; Ga5's p orbital along the axis of Vzz holds 0.60 electrons, and the two across it 0.78 each on average. These counts move charge from anions to cations, so they compare only between sites with like neighbours, and to about 0.03 electron. In our tests an imbalance of under 0.2 electron followed the gradient poorly.", "At Y1, Y2 and Ni, a coarser mesh of k-points may change the gradient by up to a quarter, or by 0.04 × 10²¹ V/m² where it is small.", "Where the asymmetry is near 1, Vzz's sign and axis say little."]}, "run_times": {"this_property": ["Our DFT code, r²SCAN single point with electric field gradients, 2 runs (14 atoms): 14 s (360 k-points) and 23 s (726 k-points) on 16 vCPUs (AMD EPYC).", "Our DFT code, r²SCAN single point (14 atoms, 360 k-points): 22 s on 16 vCPUs (AMD EPYC).", "Together these used 16 vCPU-minutes."]}}